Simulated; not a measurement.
{"formula": "Ca2LaCu9", "space_group": "R-3m", "property": "Bader charges", "method": {"name": "r²SCAN, with Bader's analysis of the density", "program": "our DFT code", "known_error": "In our tests on over 100 crystals, our DFT code's and VASP's mean charges of an element differed by 0.01 e in the median, and by about 0.3 e at most, in perchlorates, where our DFT code's match a calculation with all the electrons."}, "notes": ["Sites are numbered by element in the order of the structure's list, and are given only where an element's atoms differ by 0.05 e or more.", "A Bader charge is not an oxidation state: in a salt it's usually smaller, and in an alloy it also counts how the atoms share the space.", "Our own script averages the atoms' charges, and gives any maximum of the density on a bond between two like atoms of a non-metal or metalloid to those atoms.", "Electrons between the atoms, as in an electride, count as an atom's unless the density has a maximum there."], "structure": {"cell": {"a": 5.201, "c": 24.943}, "sites": [["Ca", "6c", 0, 0, 0.1442], ["La", "3a", 0, 0, 0], ["Cu", "3b", 0, 0, 0.5], ["Cu", "6c", 0, 0, 0.3311], ["Cu", "18h", 0.1634, 0.8366, 0.4146]], "relaxed_in": "r²SCAN", "starting_structure": "a calculated one from the Alexandria database"}, "values": {"mean_charges_e": {"Ca": 1.3, "La": 1.44, "Cu": -0.45}, "charges_of_unlike_sites_e": {"Cu1": -0.64, "Cu2": -0.3, "Cu3": -0.47}, "mean_basin_volumes_Å3": {"Ca": 13.4, "La": 21.3, "Cu": 16.3}}, "ground_state": {"method": "r²SCAN", "program": "our DFT code", "energy_above_hull_meV_per_atom": 17, "magnetic_order": "none"}, "run_times": {"this_property": ["Our DFT code, r²SCAN single point with Bader charges (12 atoms, 500 k-points): 41 s on 4 vCPUs (AMD EPYC)."]}}